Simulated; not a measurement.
{"formula": "MnRh2Se4", "space_group": "Fd-3m", "property": "lattice thermal conductivity", "of": {"temperature_K": 300}, "method": {"name": "the phonons' Boltzmann equation with three-phonon, four-phonon and isotope scattering but none by spins, and wave-like tunnelling between branches, on forces from r²SCAN", "program": "The DFT code, phono3py 4.13 and FourPhonon 1.3, with our own scripts for the force constants", "known_error": "In our test of r²SCAN near 300 K on 44 crystals that are bonded in three dimensions, it lay typically 13% above single crystals' measured values and 50% above polycrystals', and one in ten was off by a factor of 2. None of those was a metal or a magnet, or held hydrogen."}, "notes": ["The conductivity is a mean over directions, for the perfect lattice as it is at 0 K, whether or not that survives to this temperature.", "The force constants were fitted to the forces in 44 randomly displaced supercells, with Born charges found by perturbation theory with PBEsol+U, on the crystal as relaxed in that, with a U of 3.9 eV on Mn.", "The forces are those of the antiferromagnetic state that was calculated, at 0 K. Heat that the spins carry is left out, and so is their scattering of phonons. That scattering would lower the lattice's part, above all where the spins are disordered. In our test at 300 K, MnF₂, MnO and MnTe, and NiO and Fe₂O₃ with a U, came out at 0.7 to 1.4 times their measured conductivities, but Cr₂O₃ at 3.4 times.", "The strongest bonds set the cubic forces' share, which says little of a loosely held atom.", "The carriers' medians are weighted by the heat that each mode carries, and that of the free path needn't be the product of the other two. These medians follow whichever modes still carry the heat, so more scattering can raise them.", "Branches are counted from the lowest at each wavevector.", "The phonons' mesh has 729 wavevectors, and a listed mode's share of the heat is that of all its equivalent wavevectors together. The modes nearest Γ also stand for the longer waves that the mesh misses, so their shares, and those of the lowest frequencies, depend on the mesh.", "Tunnelling between branches is in the conductivity, and is left out of the shares of the heat and of the medians.", "The crystal is taken as perfectly ordered, and any mixing of its elements on one kind of site, as in a solid solution, would usually lower the conductivity, and greatly if their masses differ widely.", "The heat capacity and the diffusivity too are the vibrations' alone.", "Wavevectors q are in the reciprocal axes of the conventional cell.", "The remaining notes are on the crystal's structure and ground state.", "r²SCAN can choose the wrong magnetic order, or give one to a crystal that really has none."], "caution": "The crystal's structure or ground state is in some doubt; see the notes after the results.", "structure": {"origin_choice": 2, "cell": {"a": 10.517}, "sites": [["Mn", "8a", 0.125, 0.125, 0.125], ["Rh", "16d", 0.5, 0.5, 0.5], ["Se", "32e", 0.2632, 0.2632, 0.2632]], "relaxed_in": "r²SCAN", "starting_structure": "a calculated one from the Alexandria database"}, "values": {"conductivity_W_per_m_K": 15, "isotopically_pure_conductivity_W_per_m_K": 15, "conductivity_in_100_nm_grains_W_per_m_K": 6.7, "frequency_below_which_heat_is_carried_in_100_nm_grains_cm-1": {"50%": 66, "90%": 156}, "percent_of_heat_by_the_lowest_three_branches_in_100_nm_grains": 59, "lattice_thermal_diffusivity_mm2_per_s": 8.0, "isochoric_heat_capacity_MJ_per_m3_K": 1.87, "heat_carriers": {"median_free_path_nm": 130, "median_speed_km_per_s": 2.2, "median_lifetime_ps": 48, "percent_of_heat_capacity_that_carries_half_the_heat": 1.2}, "frequency_below_which_heat_is_carried_cm-1": {"50%": 46, "90%": 126}, "percent_of_heat_by_frequency_cm-1": {"0 to 20": 14, "20 to 40": 28, "40 to 60": 26, "60 to 80": 11, "80 to 100": 6, "100 to 120": 4, "120 to 140": 3, "140 to 160": 3, "over 160": 4}, "percent_of_heat_by_branch": {"1": 26, "2": 31, "3": 21, "4": 1, "5": 2, "6": 3, "7 to 42": 14}, "modes_that_carry_the_most_heat": [{"branch": 3, "at": "q = (1/9, 1/9, 1/9)", "equivalent_wavevectors": 8, "frequency_cm-1": 28, "speed_km_per_s": 4.5, "lifetime_ps": 140, "percent_of_heat": 5.6}, {"branch": 1, "at": "q = (1/9, 1/9, 1/9)", "equivalent_wavevectors": 8, "frequency_cm-1": 13, "speed_km_per_s": 2.1, "lifetime_ps": 440, "percent_of_heat": 3.9}, {"branch": 2, "at": "q = (1/9, 1/9, 1/9)", "equivalent_wavevectors": 8, "frequency_cm-1": 13, "speed_km_per_s": 2.1, "lifetime_ps": 440, "percent_of_heat": 3.9}, {"branch": 3, "at": "q = (1/3, 1/9, 1/9)", "equivalent_wavevectors": 24, "frequency_cm-1": 51, "speed_km_per_s": 4.1, "lifetime_ps": 48, "percent_of_heat": 3.3}, {"branch": 2, "at": "q = (2/9, 0, 0)", "equivalent_wavevectors": 6, "frequency_cm-1": 17, "speed_km_per_s": 2.4, "lifetime_ps": 380, "percent_of_heat": 2.9}, {"branch": 1, "at": "q = (2/9, 0, 0)", "equivalent_wavevectors": 6, "frequency_cm-1": 17, "speed_km_per_s": 2.4, "lifetime_ps": 380, "percent_of_heat": 2.9}, {"branch": 2, "at": "q = (1/3, 1/9, 1/9)", "equivalent_wavevectors": 24, "frequency_cm-1": 27, "speed_km_per_s": 2.2, "lifetime_ps": 140, "percent_of_heat": 2.9}, {"branch": 3, "at": "q = (2/9, 2/9, 0)", "equivalent_wavevectors": 12, "frequency_cm-1": 44, "speed_km_per_s": 4.2, "lifetime_ps": 68, "percent_of_heat": 2.7}], "heat_capacity_weighted_anharmonic_linewidth_percent_of_frequency": 0.37, "cubic_forces_at_classical_thermal_displacements_percent_of_harmonic": 16, "four_phonon_percent_of_heat_carrying_phonons_scattering": 4, "tunnelling_percent_of_conductivity": 2}, "ground_state": {"method": "r²SCAN", "program": "dft", "energy_above_hull_meV_per_atom": 0, "magnetic_order": "antiferromagnetic"}, "notes_on_the_results": {"notes": ["The conductivity would be 5% higher without four-phonon scattering, and 1% lower in the relaxation-time approximation.", "Our own correction for the longest sound waves, which phono3py's mesh samples poorly, gives 11% of the conductivity.", "The grains' walls are taken to scatter every phonon. The conductivity in grains includes 0.27 W/(m K) of tunnelling, which was calculated again with the walls' scattering added to the modes' widths.", "By the fitted force constants, the lowest optical mode at Γ is 96 cm⁻¹, with 58% of its kinetic energy on Se and 42% on Rh; and the lowest mode of the waves that double the cell, at L, is 49 cm⁻¹, moving the atoms mostly across the wavevector, with 58% of its kinetic energy on Se and 36% on Rh. A mode can be low because its atoms are heavy, so these shares needn't show which atom is held most loosely.", "A separate calculation of its harmonic spectrum, by frozen waves, found no imaginary mode at its own wavevectors.", "The remaining notes are on the crystal's structure and ground state.", "Without a U, the gap in r²SCAN of a compound with moments on an open d shell can be several times too narrow."]}, "run_times": {"this_property": ["Drawing of randomly displaced supercells: 1 s on 4 vCPUs (AMD EPYC).", "r²SCAN single point, 48 runs (spin-polarised): from 21 s (42 atoms, 9 k-points) to 2.8 min (70 atoms, 12 k-points) on 16 vCPUs (AMD EPYC), summing to 41 min.", "PBEsol+U single point, 3 runs (14 atoms, spin-polarised): from 7 s (3×3×3 k-mesh) to 15 s (5×5×5 k-mesh) on 4 vCPUs (AMD EPYC), summing to 37 s.", "PBEsol+U relaxation (14 atoms, 4×4×4 k-mesh, spin-polarised, 5 steps): 22 s on 4 vCPUs (AMD EPYC).", "PBEsol+U single point with band energies, 2 runs (14 atoms, 5×5×5 k-mesh, spin-polarised): 23 s (bands at 13 k-points) and 30 s (bands at 34 k-points) on 4 vCPUs (AMD EPYC).", "PBEsol+U DFPT permittivity and Born charges with their ground state (14 atoms, 5×5×5 k-mesh, further k-points of its own for the field's response, spin-polarised): 45 s on 16 vCPUs (AMD EPYC).", "phono3py and FourPhonon, phonon Boltzmann transport with three-phonon scattering and randomly sampled four-phonon processes, after a fit of force constants to given forces (14 atoms, 729 three-phonon q-points): 96 s on 16 vCPUs (AMD EPYC).", "Together these used 12 vCPU-hours."]}}